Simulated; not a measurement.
{"formula": "FeSn2V3(PO4)6", "space_group": "P1", "property": "orbital make-up of the electronic states", "method": {"name": "r²SCAN+U (U = 2.5 eV on Fe and 1 eV on V), with Löwdin's projections of the states", "program": "our DFT code", "known_error": "In our tests on eleven compounds of Cr to Ni, VASP's U, which acts on other orbitals than our DFT code's, gave the d states 1 to 9 points more of the valence edge, in one made the lowest empty state another band's, and moved the d states' centre up by up to 0.4 eV and the anion's p down by up to 0.6 in the five where those were compared, while another choice of orbitals often changes a share by 10 to 60% of itself."}, "notes": ["Our DFT code projects the states on free atoms' orbitals, made orthogonal by Löwdin's method, and our own script averages over energy, so counts and shares are approximate.", "A shell's centre is the mean energy of the middle 80% of its filled states, over all its element's atoms, and its marks are the means around their 10% and 90% points. Its count includes its share of the bonds, so a formally empty shell has one too.", "What a shell has below the lowest energy that is counted, as in the 2s bands of N, O and F, is left out, so its count can be short.", "Energies are from the valence-band top, and states are counted down to −12 eV, or −17 for Sn 5s. A shell may have gaps between its marks, so its centre is a mean and needn't be a level. Weight in a distant band can pull a mark far out, and the centre too.", "The U lowers the filled states of the shell that it acts on and raises the empty ones, so these figures depend on its size.", "The shares of the highest filled and the lowest empty state are means over any states that are degenerate with them. Those within 0.3 eV can differ, since a flatter band nearby can outweigh that state.", "The rest of the states lies in shells that aren't named, such as most elements' outer s, or in no orbital, as between the atoms. Most metals' empty p shells aren't projected on, so their neighbours' counts and shares take in part of that weight.", "These states are calculated without spin–orbit coupling, which would split Sn 5p.", "The remaining notes are on the crystal's structure and ground state.", "In our tests on oxides, the gap in r²SCAN with a U missed measured ones by 0.5 eV on average, and was about as often too wide as too narrow.", "r²SCAN+U can choose the wrong magnetic order, or give one to a crystal that really has none.", "With a U, an order of the d orbitals can distort a crystal far more than it really does."], "caution": "The crystal's structure or ground state is in some doubt; see the notes after the results.", "structure": {"cell": {"a": 8.33, "b": 8.334, "c": 9.069, "alpha": 90.2, "beta": 117.15, "gamma": 119.87}, "sites": [["Fe", "1a", 0, 0, 0], ["Sn", "1a", 0.2653, 0.1308, 0.4091], ["Sn", "1a", 0.3366, 0.6699, 0.0248], ["V", "1a", 0.0205, 0.5119, 0.5404], ["V", "1a", 0.6141, 0.3041, 0.9201], ["V", "1a", 0.6256, 0.8187, 0.4313], ["P", "1a", 0.0986, 0.4122, 0.2281], ["P", "1a", 0.1069, 0.2003, 0.725], ["P", "1a", 0.528, 0.906, 0.729], ["P", "1a", 0.533, 0.1259, 0.2285], ["P", "1a", 0.811, 0.6877, 0.2231], ["P", "1a", 0.8127, 0.6199, 0.726], ["O", "1a", 0.0591, 0.1803, 0.8715], ["O", "1a", 0.0688, 0.2121, 0.2037], ["O", "1a", 0.1037, 0.4581, 0.3939], ["O", "1a", 0.1455, 0.3939, 0.6937], ["O", "1a", 0.2998, 0.7547, 0.6882], ["O", "1a", 0.3103, 0.2029, 0.779], ["O", "1a", 0.3211, 0.5682, 0.2525], ["O", "1a", 0.3345, 0.1282, 0.2005], ["O", "1a", 0.4835, 0.9217, 0.2423], ["O", "1a", 0.541, 0.9059, 0.568], ["O", "1a", 0.5573, 0.1484, 0.0734], ["O", "1a", 0.5786, 0.1089, 0.7939], ["O", "1a", 0.6619, 0.4582, 0.7693], ["O", "1a", 0.6619, 0.5105, 0.0639], ["O", "1a", 0.665, 0.7453, 0.2329], ["O", "1a", 0.6732, 0.652, 0.5667], ["O", "1a", 0.6908, 0.88, 0.8792], ["O", "1a", 0.7305, 0.2734, 0.4004], ["O", "1a", 0.922, 0.0349, 0.5541], ["O", "1a", 0.9288, 0.4168, 0.0673], ["O", "1a", 0.9298, 0.6578, 0.3933], ["O", "1a", 0.9313, 0.5513, 0.6797], ["O", "1a", 0.9851, 0.8598, 0.1987], ["O", "1a", 0.9942, 0.8028, 0.8824]], "relaxed_in": "r²SCAN+U (U = 2.5 eV on Fe and 1 eV on V)", "starting_structure": "a calculated one from the Materials Project"}, "values": {"filled_shells": {"Fe 3d": {"electrons_per_atom": 5.6, "centre_eV": -7.12, "lower_mark_eV": -9.0, "upper_mark_eV": -3.3}, "Sn 5s": {"electrons_per_atom": 1.8, "centre_eV": -4.12, "lower_mark_eV": -8.9, "upper_mark_eV": -1.3}, "Sn 5p": {"electrons_per_atom": 0.9, "centre_eV": -4.27, "lower_mark_eV": -8.3, "upper_mark_eV": -1.4}, "V 3d": {"electrons_per_atom": 2.9, "centre_eV": -3.53, "lower_mark_eV": -7.9, "upper_mark_eV": -0.1}, "P 3p": {"electrons_per_atom": 1.0, "centre_eV": -6.6, "lower_mark_eV": -8.1, "upper_mark_eV": -3.7}, "O 2p": {"electrons_per_atom": 5.0, "centre_eV": -4.4, "lower_mark_eV": -8.1, "upper_mark_eV": -1.9}}, "shares_within_0.3_eV_of_the_valence_band_top_percent": {"V 3d": 73, "O 2p": 21, "P 3p": 1, "Sn 5p": 1, "Fe 3d": 1, "Sn 5s": 1, "the rest": 3}, "shares_within_0.3_eV_of_the_conduction_band_bottom_percent": {"V 3d": 74, "O 2p": 21, "P 3p": 1, "Fe 3d": 1, "the rest": 2}, "shares_of_the_highest_filled_state_percent": {"V 3d": 72, "O 2p": 23, "P 3p": 1, "Fe 3d": 1, "the rest": 3}, "shares_of_the_lowest_empty_state_percent": {"V 3d": 75, "O 2p": 19, "P 3p": 2, "Fe 3d": 1, "Sn 5p": 1, "the rest": 3}}, "ground_state": {"method": "r²SCAN+U", "program": "our DFT code", "energy_above_hull_meV_per_atom": 58, "magnetic_order": "antiferromagnetic"}, "notes_on_the_results": {"notes": ["The remaining notes are on the crystal's structure and ground state.", "The crystal's relaxation began in space group R3 with 36 atoms in the primitive cell, and didn't keep that symmetry.", "The electrons with a U may settle in several states, and this is the lowest that a search found in this cell."]}, "run_times": {"this_property": ["Our DFT code, r²SCAN+U single point with density of states (72 atoms, 48 k-points, 256-point k-mesh for the density of states, spin-polarised): 57 min on 16 vCPUs (AMD EPYC)."]}}